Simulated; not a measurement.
{"material": "amorphous Be₂Y₂O₅ on monolayer WSe₂", "family": "amorphous insulators on monolayer channels", "design": {"channel": "WSe2", "host": "Be", "guest": "Y", "share": 0.5, "nitrogen": 0}, "what": "one cell of amorphous Be₂Y₂O₅", "formula": "Be26Y26O65", "method": "Quenched from the melt with the learned potential PET-MAD, which also gave the vibrations, and relaxed with its cell in r²SCAN (our DFT code). The gap with vibrations is from one snapshot, so its difference from the gap at rest is noisy. A gap is at Γ. It passes over one filled level for every 20 anions, and up to as many empty ones that are spread over fewer than ten atoms. The optical permittivity is from r²SCAN in VASP.", "check_against_measurements": {"summary": "This method failed its check, against 20 barriers for holes by photoemission on MoS₂ and WS₂ of one or more layers. A change of insulator was 1.31 eV off (root mean square), where 0.5 was allowed and predicting no change gives 1.28. The values were 1.0 eV off, and the worst, one each of TiO₂ and ZnO, 2.5 eV. Three changes of channel on silica were 0.95 eV off, against 0.57. Six conduction edges by internal photoemission were from 0.4 eV too low to 1.4 eV too high. These figures are from before hydrogen was tethered to the anions in the melt. The channel's gap, which the barrier for electrons subtracts, is unchecked, as are the density, the permittivity and the bonds.", "properties": {}}, "caveats": ["By our own rule, a cell is partly crystallised if its cations' strongest Bragg peak is over half a perfect crystal's. Glassy ones have 0.15 to 0.4 of it, and some lie between.", "The hybrid's gaps of these glasses can miss those of real films by about 2 eV either way. Silica's is 9.9 eV against a measured 8.9 (Afanas'ev and Stesmans, 2000)."], "quench_ps": 15.0, "partly_crystallised": false, "density_g_cm3": 4.346, "optical_permittivity_zz": 3.482, "gap_ev": {"r2scan": 4.831, "hse06": 5.873, "dielectric_dependent_pbe0": 6.961, "dielectric_dependent_pbe0_with_vibrations": 6.685}, "cations": {"Be": {"anions_around": 3.577, "median_bond_angstrom": 1.605}, "Y": {"anions_around": 6.885, "median_bond_angstrom": 2.321}}, "largest_force_left_ev_angstrom": 0.036, "structure_from_learned_potential": {"lattice_angstrom": [[11.131, 0.0, 0.0], [0.0, 11.131, 0.0], [0.0, 0.0, 11.131]], "sites_fractional": [["O", 0.643, 0.0455, 0.4488], ["Be", 0.3332, 0.8109, 0.3527], ["O", 0.5925, 0.7108, 0.2406], ["O", 0.8074, 0.2504, 0.7578], ["Be", 0.8832, 0.4247, 0.0631], ["O", 0.6321, 0.9753, 0.939], ["Be", 0.8805, 0.1558, 0.8274], ["Y", 0.5672, 0.5704, 0.6909], ["O", 0.4638, 0.0931, 0.0918], ["Be", 0.3488, 0.9044, 0.5778], ["Y", 0.7637, 0.4722, 0.5046], ["O", 0.5662, 0.7097, 0.8293], ["O", 0.26, 0.8356, 0.2303], ["Y", 0.8251, 0.1112, 0.3418], ["O", 0.1138, 0.682, 0.5383], ["O", 0.7323, 0.8685, 0.6064], ["O", 0.7546, 0.7188, 0.043], ["O", 0.2536, 0.557, 0.9084], ["Y", 0.5242, 0.0812, 0.283], ["Be", 0.1443, 0.8184, 0.5382], ["O", 0.1144, 0.6459, 0.0634], ["O", 0.2177, 0.8204, 0.7654], ["O", 0.8891, 0.5769, 0.3984], ["O", 0.092, 0.3568, 0.4605], ["O", 0.3665, 0.5976, 0.6242], ["Be", 0.8981, 0.5669, 0.7008], ["Y", 0.2859, 0.1367, 0.0142], ["Y", 0.2387, 0.4608, 0.1243], ["Be", 0.2774, 0.8817, 0.8826], ["Be", 0.0033, 0.0042, 0.5138], ["O", 0.6027, 0.3913, 0.5666], ["Y", 0.5559, 0.6688, 0.0197], ["O", 0.8341, 0.0971, 0.9467], ["Be", 0.548, 0.8493, 0.2099], ["Y", 0.4903, 0.5593, 0.3167], ["O", 0.6471, 0.071, 0.6747], ["O", 0.8531, 0.4514, 0.9293], ["Be", 0.7513, 0.0068, 0.5898], ["O", 0.2152, 0.4237, 0.6803], ["Y", 0.2858, 0.3722, 0.8581], ["O", 0.3406, 0.0206, 0.6476], ["O", 0.1034, 0.1229, 0.5129], ["O", 0.3282, 0.4353, 0.2919], ["Y", 0.5735, 0.8888, 0.7525], ["O", 0.8711, 0.0639, 0.5377], ["Y", 0.9578, 0.3979, 0.3046], ["O", 0.9042, 0.4321, 0.6737], ["Be", 0.2479, 0.6587, 0.0033], ["O", 0.3678, 0.6302, 0.115], ["Be", 0.824, 0.3885, 0.785], ["Be", 0.3527, 0.4532, 0.6387], ["O", 0.6873, 0.447, 0.7922], ["O", 0.6744, 0.2137, 0.2375], ["O", 0.2756, 0.7944, 0.9939], ["O", 0.444, 0.4106, 0.7452], ["Y", 0.2054, 0.5261, 0.4419], ["Be", 0.1197, 0.232, 0.4025], ["O", 0.3552, 0.6769, 0.4021], ["O", 0.3646, 0.3825, 0.5099], ["O", 0.4626, 0.8231, 0.5868], ["O", 0.9989, 0.1255, 0.7661], ["O", 0.9596, 0.8517, 0.951], ["Be", 0.5785, 0.0997, 0.5578], ["Y", 0.1854, 0.0172, 0.3355], ["O", 0.9066, 0.9963, 0.1871], ["O", 0.1805, 0.9891, 0.9235], ["O", 0.3152, 0.1822, 0.8072], ["Y", 0.2808, 0.2055, 0.5941], ["Y", 0.0015, 0.166, 0.0947], ["O", 0.1649, 0.0541, 0.147], ["Be", 0.4999, 0.3224, 0.5026], ["Be", 0.9283, 0.873, 0.2878], ["Be", 0.6393, 0.3263, 0.314], ["O", 0.4833, 0.1959, 0.5688], ["O", 0.6538, 0.9473, 0.2137], ["O", 0.8378, 0.2965, 0.4384], ["Y", 0.9041, 0.7476, 0.5259], ["O", 0.6182, 0.2138, 0.9183], ["O", 0.9178, 0.539, 0.1367], ["Be", 0.3589, 0.3208, 0.3669], ["Y", 0.5613, 0.2948, 0.0751], ["Be", 0.7119, 0.4639, 0.9257], ["Y", 0.7869, 0.6509, 0.2416], ["O", 0.4079, 0.9635, 0.874], ["O", 0.0367, 0.8918, 0.5982], ["O", 0.1472, 0.2908, 0.0228], ["Y", 0.9546, 0.2466, 0.6037], ["O", 0.1092, 0.5317, 0.2684], ["O", 0.6753, 0.4617, 0.3091], ["O", 0.9872, 0.6423, 0.7736], ["O", 0.6255, 0.4796, 0.0294], ["O", 0.4778, 0.8486, 0.0858], ["O", 0.505, 0.2971, 0.3543], ["O", 0.5682, 0.6369, 0.4926], ["Be", 0.3484, 0.7854, 0.1204], ["Be", 0.0405, 0.6275, 0.1869], ["Be", 0.3522, 0.0527, 0.7797], ["Y", 0.6215, 0.8323, 0.4379], ["O", 0.9737, 0.7593, 0.2073], ["O", 0.256, 0.8786, 0.4736], ["O", 0.8103, 0.815, 0.3635], ["O", 0.3785, 0.3354, 0.0373], ["O", 0.7916, 0.6249, 0.6327], ["O", 0.4593, 0.893, 0.3304], ["O", 0.0107, 0.9404, 0.3822], ["Be", 0.4968, 0.9722, 0.0046], ["Be", 0.4261, 0.6876, 0.5284], ["O", 0.0303, 0.2003, 0.2951], ["Y", 0.9314, 0.6546, 0.9623], ["Be", 0.6935, 0.1017, 0.9271], ["Y", 0.0501, 0.9375, 0.7921], ["Y", 0.1856, 0.6326, 0.7314], ["Y", 0.5978, 0.2717, 0.7335], ["Y", 0.7867, 0.9165, 0.0553], ["Y", 0.1131, 0.8665, 0.0891], ["O", 0.8864, 0.3125, 0.1356], ["O", 0.275, 0.2007, 0.3783]]}, "structure_after_r2scan": {"lattice_angstrom": [[11.071, -0.178, 0.098], [-0.178, 10.982, -0.095], [0.098, -0.095, 11.274]], "sites_fractional": [["O", 0.6428, 0.0459, 0.449], ["Be", 0.3329, 0.8115, 0.3517], ["O", 0.5874, 0.7063, 0.2429], ["O", 0.8108, 0.246, 0.7574], ["Be", 0.885, 0.4203, 0.0591], ["O", 0.6367, 0.978, 0.9371], ["Be", 0.8906, 0.1605, 0.8267], ["Y", 0.5683, 0.5693, 0.6902], ["O", 0.4709, 0.0935, 0.0938], ["Be", 0.3433, 0.9074, 0.5795], ["Y", 0.7692, 0.468, 0.5069], ["O", 0.5657, 0.7081, 0.8308], ["O", 0.2604, 0.8341, 0.2305], ["Y", 0.8266, 0.106, 0.3442], ["O", 0.1088, 0.6824, 0.5389], ["O", 0.7286, 0.869, 0.6055], ["O", 0.7527, 0.7196, 0.0458], ["O", 0.2488, 0.558, 0.9001], ["Y", 0.5261, 0.0815, 0.2856], ["Be", 0.1409, 0.8207, 0.5381], ["O", 0.1111, 0.6467, 0.0582], ["O", 0.2136, 0.8161, 0.7716], ["O", 0.8882, 0.5797, 0.3966], ["O", 0.089, 0.3625, 0.4545], ["O", 0.3543, 0.5967, 0.6223], ["Be", 0.8925, 0.5728, 0.7013], ["Y", 0.2965, 0.1385, 0.0162], ["Y", 0.2439, 0.4608, 0.1248], ["Be", 0.2779, 0.8826, 0.8834], ["Be", 0.0018, 0.0068, 0.5161], ["O", 0.6043, 0.387, 0.5701], ["Y", 0.5536, 0.6645, 0.019], ["O", 0.8439, 0.0991, 0.9447], ["Be", 0.5486, 0.8474, 0.2109], ["Y", 0.4945, 0.5514, 0.3302], ["O", 0.64, 0.0728, 0.6732], ["O", 0.8539, 0.4457, 0.9273], ["Be", 0.7484, 0.0091, 0.5917], ["O", 0.2126, 0.398, 0.6811], ["Y", 0.2811, 0.3699, 0.8592], ["O", 0.3207, 0.0193, 0.656], ["O", 0.1, 0.1269, 0.5098], ["O", 0.3281, 0.4341, 0.2921], ["Y", 0.5733, 0.8877, 0.7543], ["O", 0.87, 0.0651, 0.54], ["Y", 0.9563, 0.3968, 0.3007], ["O", 0.9026, 0.4363, 0.6726], ["Be", 0.2459, 0.6591, 0.9983], ["O", 0.3607, 0.631, 0.1033], ["Be", 0.8226, 0.3862, 0.784], ["Be", 0.3464, 0.4506, 0.6369], ["O", 0.6859, 0.4454, 0.7939], ["O", 0.6801, 0.2129, 0.2413], ["O", 0.2762, 0.7989, 0.9946], ["O", 0.4402, 0.417, 0.7421], ["Y", 0.2013, 0.5332, 0.4348], ["Be", 0.1183, 0.2344, 0.4006], ["O", 0.3563, 0.6781, 0.403], ["O", 0.3679, 0.3838, 0.5081], ["O", 0.4567, 0.8281, 0.5891], ["O", 0.0097, 0.1322, 0.7631], ["O", 0.9607, 0.8549, 0.9538], ["Be", 0.5764, 0.0998, 0.5567], ["Y", 0.1832, 0.0163, 0.3345], ["O", 0.9119, 0.9917, 0.1878], ["O", 0.1845, 0.9951, 0.9213], ["O", 0.3467, 0.1876, 0.8119], ["Y", 0.2762, 0.2047, 0.595], ["Y", 0.0078, 0.1621, 0.0932], ["O", 0.1725, 0.0551, 0.1482], ["Be", 0.4996, 0.3192, 0.5036], ["Be", 0.9272, 0.8714, 0.2856], ["Be", 0.6424, 0.3246, 0.3163], ["O", 0.4775, 0.1904, 0.5642], ["O", 0.6565, 0.9482, 0.2151], ["O", 0.8389, 0.2939, 0.4381], ["Y", 0.8993, 0.7533, 0.5208], ["O", 0.6291, 0.2203, 0.9225], ["O", 0.9147, 0.5373, 0.135], ["Be", 0.3576, 0.321, 0.3692], ["Y", 0.5666, 0.2941, 0.0813], ["Be", 0.7124, 0.4576, 0.926], ["Y", 0.7839, 0.6474, 0.2407], ["O", 0.4115, 0.9625, 0.8726], ["O", 0.0362, 0.8956, 0.5995], ["O", 0.1542, 0.289, 0.0193], ["Y", 0.957, 0.2507, 0.6043], ["O", 0.1092, 0.5337, 0.2623], ["O", 0.68, 0.4615, 0.3112], ["O", 0.9812, 0.6474, 0.7766], ["O", 0.6303, 0.4798, 0.0322], ["O", 0.4821, 0.8477, 0.0865], ["O", 0.5055, 0.2975, 0.3544], ["O", 0.5633, 0.638, 0.498], ["Be", 0.3476, 0.7862, 0.1182], ["Be", 0.0385, 0.6255, 0.1811], ["Be", 0.3551, 0.0527, 0.7824], ["Y", 0.6175, 0.8333, 0.4372], ["O", 0.9741, 0.7575, 0.2068], ["O", 0.2546, 0.881, 0.4724], ["O", 0.805, 0.8153, 0.3607], ["O", 0.3859, 0.3379, 0.038], ["O", 0.7884, 0.6267, 0.632], ["O", 0.4594, 0.8934, 0.3298], ["O", 0.0064, 0.937, 0.3858], ["Be", 0.503, 0.9722, 0.006], ["Be", 0.4209, 0.6889, 0.5321], ["O", 0.0301, 0.199, 0.2936], ["Y", 0.9282, 0.6551, 0.9637], ["Be", 0.703, 0.1067, 0.9254], ["Y", 0.0523, 0.9389, 0.7931], ["Y", 0.1787, 0.6301, 0.73], ["Y", 0.5831, 0.2698, 0.7407], ["Y", 0.7864, 0.9185, 0.0554], ["Y", 0.1133, 0.8663, 0.0881], ["O", 0.8935, 0.3084, 0.1305], ["O", 0.2726, 0.2006, 0.3783]]}, "run_times": ["r²SCAN and HSE06 on the channel in our DFT code, 2 runs (3 to 12 atoms): 24 to 45 s each on 16 vCPUs (AMD EPYC, Intel Xeon).", "melt, quench and vibrations of the glass with PET-MAD, 6 runs (117 atoms): 1,626 to 2,444 s each on 4 vCPUs (AMD EPYC).", "r²SCAN relaxation of the glass in our DFT code, 6 runs (117 atoms): 111 to 686 s each on 16 vCPUs (AMD EPYC, Intel Xeon).", "levels of the glass in our DFT code, once with HSE06 and twice with dielectric-dependent PBE0, 6 runs (117 atoms): 167 to 436 s each on 16 vCPUs (AMD EPYC, Intel Xeon).", "melt and quench of the film with PET-MAD, 16 runs (147 atoms): 973 to 2,232 s each on 4 vCPUs (AMD EPYC, Intel Xeon).", "relaxation of the sheet on the film with PET-MAD and D3, 16 runs (183 atoms): 476 to 751 s each on 4 vCPUs (AMD EPYC).", "r²SCAN+rVV10 relaxation of the stack in our DFT code, 16 runs (183 atoms): 81 to 248 s each on 16 vCPUs (AMD EPYC, Intel Xeon)."]}